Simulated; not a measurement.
{"formula": "ScCuSi2", "space_group": "Cmcm", "property": "optical response and colour of a metal", "method": {"name": "r²SCAN", "program": "dft", "known_error": "In our tests on 21 metals, its reflectance near 633 nm missed the measured one by 4 percentage points in the median, but by 19 to 28 in copper, TiN and AuAl₂, and in an earlier test by 38 in VN."}, "notes": ["The spectrum is that of independent particles, without local fields or spin–orbit coupling. The free electrons' damping isn't calculated, but taken as 0.1 eV. The transitions between bands are smeared by 0.1 eV, and their lifetimes, which would smooth peaks and dips, are left out.", "A reflectance is a flat surface's at normal incidence, and the colour is that of its mirror reflection in daylight. They and ε are means over polarisations. The film is free-standing and has that mean ε, and the sunlight is AM1.5G. The sphere is far smaller than the wavelength, and a value for a range is a mean over photon energy. The dip is the lowest clear local minimum from 390 to 750 nm, and its place is only rough.", "r²SCAN puts the filled d bands of Cu too high, so any transitions from them begin too low, in a true metal by some tenths of an eV.", "The lowest plasmon is taken as the first energy at which ε₁ rises through zero with an ε₂ under 2, or under 5 if that zero is sharp. The strongest peak of energy loss can lie far higher. Over 8 eV ε₁ often grazes zero, so the plasmon can be many eV wide, and another zero could have counted. Its energy hasn't been tested against measurement."], "structure": {"cell": {"a": 3.739, "b": 16.898, "c": 3.885}, "sites": [["Sc", "4c", 0, 0.0959, 0.25], ["Cu", "4c", 0, 0.3315, 0.25], ["Si", "4c", 0, 0.4635, 0.25], ["Si", "4c", 0, 0.7478, 0.25]], "relaxed_in": "r²SCAN", "starting_structure": "a calculated one from the Open Quantum Materials Database"}, "values": {"unscreened_plasma_energy_of_free_electrons_eV": 3.4, "least_unscreened_plasma_energy_over_polarisations_eV": 2.17, "polarisation_of_plasmon_and_onset": "along c", "lowest_plasmon_eV": 16.95, "interband_onset_eV": null, "reflectance_percent": {"450 nm": 53, "550 nm": 58, "633 nm": 54, "650 nm": 54}, "permittivity_at_633_nm": {"ε1": 2.6, "ε2": 21}, "dip_in_reflectance": {"wavelength_nm": 630, "reflectance_percent": 54}, "interband_ε2": {"0.5 eV": 60, "0.75 eV": 53, "1 eV": 46, "1.25 eV": 41, "1.5 eV": 27, "2 eV": 22, "3 eV": 16, "5 eV": 9.2}, "colour_CIELAB": {"L*": 80, "a*": -3, "b*": 3, "C*": 4}, "sunlight_absorbed_by_an_opaque_piece_percent": 40, "daylight_through_a_10_nm_film_percent": 20, "width_of_hyperbolic_range_eV": 0.0, "absorption_of_a_small_sphere_in_water_um2_per_um3": {"400 to 700 nm": 13, "700 to 1350 nm": 4.3}, "mean_interband_ε2_from_800_to_2500_nm": 45}, "ground_state": {"method": "r²SCAN", "program": "dft", "energy_above_hull_meV_per_atom": 88, "magnetic_order": "none"}, "notes_on_the_results": {"notes": ["The free electrons' plasma energy is 3.40 eV (3.0 along a, 2.2 along b and 4.6 along c). The plasmon is given for light polarised along c, where the crystal conducts best. With the transitions between bands, the lowest plasmon lies at 16.95 eV, where that polarisation's ε₁ rises through zero and ε₂, with the free electrons' part, is 0.32.", "For light polarised along c, the ε₂ of the transitions between bands is already over 1 at 0.3 eV, the lowest energy that is looked at, so no onset is given. A clear window, in which it stays under 1 just above the plasmon, is looked for only where the plasmon lies under 5 eV.", "At 633 nm, by axis, ε is 0.55 + 20i along a, 11 + 19i along b and −4.0 + 25i along c. Depending on the polarisation, it reflects 53% along a, 47% along b and 60% along c, a contrast of 13 points.", "The absorption of a small sphere of it in water has no strong, clear peak between 0.5 and 5 eV, but rises to 57 μm² per μm³ by 5 eV. The sphere's plasmon needs ε₁ near −3.5 and a small ε₂.", "From 0.33 eV to 3.56 eV, ε₁ is negative for one polarisation and positive for another, and that is the widest of several such stretches. But to count as hyperbolic it has to be larger in size than ε₂ in both, and no such range is 0.05 eV wide. Within that stretch it comes nearest at 1.51 eV, where ε is −12 + 29i along a, 8.4 + 20i along b and −14 + 32i along c."]}, "run_times": {"this_property": ["r²SCAN single point with independent-particle optics (8 atoms, 560 k-points, 280-point k-mesh for the optics, 87 bands, k·p interpolation between the k-points): 83 s on 4 vCPUs (Intel Xeon)."]}}